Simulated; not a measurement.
{"formula": "C7H14CuN4S2", "space_group": "P2_1", "property": "band gap", "method": {"name": "HSE06, without phonons or spin–orbit coupling", "program": "dft", "known_error": "In our tests on 44 magnetic insulators of 3d metals, HSE06 missed the measured gap, mostly an edge of absorption, by 0.7 eV on average, and was usually too wide."}, "notes": ["The least direct gap is taken within one spin.", "Excitations within a partly filled d shell can absorb light far below this gap.", "Coordinates of k are in the reciprocal axes of the conventional cell.", "The remaining notes are on the crystal's structure and ground state.", "r²SCAN+rVV10 can choose the wrong magnetic order, or give one to a crystal that really has none."], "caution": "The crystal's structure or ground state is in some doubt; see the notes after the results.", "structure": {"cell": {"a": 8.028, "b": 6.809, "c": 10.655, "beta": 109.98}, "sites": [["Cu", "2a", 0.1641, -0.0094, 0.4123], ["C", "2a", 0.0764, 0.9567, 0.1134], ["C", "2a", 0.0839, 0.702, 0.805], ["C", "2a", 0.1227, 0.5327, 0.4628], ["C", "2a", 0.1542, 0.3601, 0.8063], ["C", "2a", 0.239, 0.0758, 0.1207], ["C", "2a", 0.3971, 0.0424, 0.2461], ["C", "2a", 0.3991, 0.0081, 0.7126], ["N", "2a", 0.0076, 0.5021, 0.7853], ["N", "2a", 0.0371, 0.4807, 0.5262], ["N", "2a", 0.3231, -0.0187, 0.598], ["N", "2a", 0.3602, 0.1153, 0.364], ["H", "2a", 0.0193, 0.3115, 0.2067], ["H", "2a", 0.0262, 0.4773, 0.9852], ["H", "2a", 0.1008, 0.2116, 0.7882], ["H", "2a", 0.1106, 0.8006, 0.1241], ["H", "2a", 0.1462, 0.7297, 0.7305], ["H", "2a", 0.1841, 0.7145, 0.9049], ["H", "2a", 0.2098, 0.2331, 0.1096], ["H", "2a", 0.2244, 0.3911, 0.7377], ["H", "2a", 0.2461, 0.3713, 0.909], ["H", "2a", 0.2767, 0.0346, 0.0348], ["H", "2a", 0.3368, 0.2635, 0.3545], ["H", "2a", 0.4291, 0.8861, 0.26], ["H", "2a", 0.4705, 0.0997, 0.4473], ["H", "2a", 0.5126, 0.119, 0.2373], ["S", "2a", 0.2421, 0.6029, 0.3744], ["S", "2a", 0.4925, 0.5388, 0.1301]], "relaxed_in": "r²SCAN+rVV10", "starting_structure": "a measured one from the Crystallography Open Database"}, "values": {"band_gap_eV": 3.13, "gap_type": "indirect, but nearly direct", "valence_top_at": "zone-boundary point k = (0.5, 0, −0.5)", "conduction_bottom_at": "zone-boundary point k = (0.5, 0, 0)", "least_direct_gap_eV": 3.14, "least_direct_gap_at": "zone-boundary point k = (0.5, 0, −0.5)", "sizes_of_the_largest_moments_within_atomic_spheres_μB": {"Cu": 0.7}}, "ground_state": {"method": "r²SCAN+rVV10", "program": "dft", "energy_above_hull_meV_per_atom": 182, "band_gap_eV": 1.48, "magnetic_order": "ferromagnetic", "kind_of_order_is_decided_in_this_method": false}, "notes_on_the_results": {"notes": ["Both edges belong to the minority spin.", "The remaining notes are on the crystal's structure and ground state.", "Its volume ends 6% smaller than in the measured structure from which it began. The calculation leaves out thermal and zero-point expansion.", "The magnetic order is undecided, since the lowest states are too close to rank with confidence.", "The gap depends on the order: in r²SCAN+rVV10 and on the same k-points, another state, with opposed spins and no net moment, has a gap that is 0.05 eV wider."]}, "run_times": {"this_property": ["HSE06 single point with band energies (56 atoms, 12 k-points, bands at 7 k-points, spin-polarised): 2.3 min on 16 vCPUs (AMD EPYC)."]}}